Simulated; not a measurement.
{"material": "amorphous SiO₂/largely crystalline HfO₂ with an oxide layer of 75% Po and 25% Lu", "family": "dipole layers between amorphous silica and largely crystalline hafnia", "design": {"dopant": "Lu", "codopant": "Po", "share": 75}, "added_cations_1e14_per_cm2": {"Lu": 1.81, "Po": 5.44}, "method": "Learned potentials made this structure. NEP89 quenched the two films, and PET-MAD relaxed them, and then, with every mass set to 25 u, melted the middle of the stack at 5000 K, held it at 3200 K for 4.5 ps, cooled it to 1400 K in 9 ps and then to 100 K, and relaxed it. r²SCAN at 500 eV (PAW, Γ point, dipole correction) then relaxed it for up to 12 steps, towards 0.12 eV/Å. Atoms tagged 0 stayed where the potentials put them, and those tagged 2 moved as one body. The undoped stacks' and crystalline oxides' values were calculated beforehand in the DFT code, with the same PAW files. A threshold shift is the vacuum step of a blank, which is the same stack with a layer of HfO₂, less this stack's.", "check_against_measurements": "This method missed its check: for six elements, differences between mean shifts were 0.32 V off, where 0.25 was allowed and predicting no change gives 0.44. That supports a large change's direction, and not its size. The other quantities are unchecked. No measured shift was compared for Lu. No measured shift was compared for Po.", "limits": "There is no silicon channel, gate metal or fixed charge, and the layer was put at the interface by hand. The potentials have no explicit long-range electrostatics. PET-MAD's energies favour large dipoles more than r²SCAN's do, so it probably exaggerates differences between layers. The slab's free faces can set its gap. The melt's height is fixed by an assumed volume for each oxide, which the added thickness mostly repeats.", "note": "This is one small glass. Its step scatters from glass to glass by 0.6 to 1.2 V, depending on the layer, so only the mean of many is a prediction. A state's shares are as the DFT code divides it among the atoms, and another division would give other shares.", "zero_of_the_shifts": "The blank only adds HfO₂ to HfO₂, which should shift nothing, yet its vacuum step lies 0.26 ± 0.05 V from that of the stack with no layer, for an unknown cause. So the zero of these shifts is unsure by about that much, and those from the blank were mostly more negative than the measured ones.", "threshold_shift_of_all_cells_V": {"mean": -0.796, "standard_error": 0.071, "cells": 125, "mean_from_the_stack_with_no_layer": -0.527}, "r2SCAN": {"vacuum_step_hafnia_less_silica_eV": -0.538, "slab_gap_eV": 2.93, "highest_filled_state_shares": {"O": 0.95, "Si": 0.0, "Hf": 0.05, "Po": 0.0, "Lu": 0.0}, "lowest_empty_state_shares": {"O": 0.49, "Si": 0.01, "Hf": 0.03, "Po": 0.46, "Lu": 0.0}, "threshold_shift_V": -0.851, "largest_force_left_eV_per_angstrom": 0.34, "dopants": {"Lu": {"effective_coordination_number": 4.66, "oxygen_bond_angstrom": 2.192, "share_of_its_oxygens_on_Si": 0.73, "share_of_its_oxygens_on_Hf": 0.09}, "Po": {"effective_coordination_number": 3.58, "oxygen_bond_angstrom": 2.075, "share_of_its_oxygens_on_Si": 0.28, "share_of_its_oxygens_on_Hf": 0.5}}, "Si_O_Si_bridges": 42, "oxygens_on_one_Si": 12, "O_O_bonds": 0}, "structure_from_the_learned_potentials": {"cell_angstrom": [10.5, 10.5, 29.0], "elements": "O O O Si O O Si Si O O O O O O Si O O Si Si O O O Si O O Si Si Si Si O O O Si Si O O O O O O O O O Si O Si O O O O O O Si Si Si O Si O Si O Si O O Si O Si Si O O O O O O O Hf O O O Hf O O O Hf O O O O Hf Hf Hf O Hf Hf Hf O Hf Hf O Hf O Hf Hf O O O Hf Hf O O O O O Hf O O O Hf O O O Hf Hf O Hf O Hf Hf O O O O O O O O O Hf O O O O O O O Po Po O O Po Lu O O O O O O Po O O O Lu O Po O O Po O", "tags": "00101011101100111000011000001111010101111000110011001100011111110000110021212221121112122211212111211121221221111212221222212111111222112222121211111111111111111111111", "positions_angstrom": [[1.993, 1.491, 8.611], [4.124, 2.274, 7.214], [1.689, 7.986, 12.456], [9.264, 4.665, 5.69], [8.627, 8.921, 9.858], [5.684, 2.677, 5.183], [4.633, 9.78, 9.249], [3.528, 3.695, 11.014], [6.007, 9.071, 9.799], [8.797, 4.752, 7.244], [0.638, 4.012, 13.882], [1.051, 5.658, 9.19], [2.145, 7.383, 7.674], [10.11, 0.345, 8.366], [6.1, 5.004, 10.36], [8.265, 7.668, 12.285], [3.538, 3.526, 9.417], [0.971, 0.713, 7.604], [4.201, 2.12, 5.608], [4.209, 0.537, 5.246], [8.827, 8.846, 5.699], [2.426, 4.861, 11.386], [8.64, 10.333, 9.005], [0.707, 1.694, 6.321], [6.186, 9.282, 5.679], [2.077, 8.446, 6.442], [9.853, 7.606, 6.009], [4.667, 9.713, 6.067], [3.281, 0.68, 11.517], [5.188, 7.999, 12.173], [7.458, 5.096, 11.244], [6.505, 4.457, 8.879], [0.854, 7.152, 8.639], [8.868, 4.362, 11.021], [7.365, 2.613, 7.313], [5.068, 4.132, 11.284], [4.688, 10.034, 7.656], [3.731, 8.518, 9.89], [7.752, 8.775, 18.141], [0.871, 8.208, 9.884], [0.728, 7.854, 15.457], [10.065, 7.369, 7.636], [2.804, 2.816, 5.035], [7.881, 3.848, 8.231], [1.844, 10.434, 11.14], [9.966, 2.914, 13.527], [1.689, 9.894, 7.046], [1.978, 3.761, 7.312], [10.157, 5.347, 11.259], [5.423, 6.426, 10.068], [3.549, 8.567, 5.766], [7.71, 10.076, 7.703], [3.735, 0.064, 14.581], [1.01, 4.73, 10.509], [2.926, 2.761, 8.181], [8.186, 3.61, 5.017], [1.425, 3.113, 5.927], [4.236, 0.554, 10.191], [8.57, 9.103, 11.483], [5.751, 5.584, 16.865], [5.12, 7.905, 10.573], [9.108, 3.16, 12.075], [8.697, 2.895, 14.541], [1.084, 8.944, 11.311], [9.304, 6.249, 5.273], [7.235, 2.443, 5.691], [7.643, 9.903, 6.092], [7.726, 0.898, 5.401], [8.821, 3.672, 9.541], [0.811, 3.172, 10.305], [0.268, 4.088, 5.356], [0.856, 7.983, 5.458], [8.376, 4.879, 23.931], [9.26, 8.348, 20.355], [1.832, 3.126, 23.555], [2.69, 1.171, 15.126], [8.374, 1.38, 23.926], [0.361, 10.128, 22.169], [9.747, 8.377, 22.456], [6.59, 10.261, 19.737], [1.794, 3.625, 16.797], [0.359, 3.129, 22.168], [5.712, 8.571, 18.797], [9.568, 4.569, 16.375], [1.8, 4.683, 19.565], [3.084, 10.134, 21.972], [4.559, 3.374, 14.394], [1.833, 10.128, 23.557], [1.833, 6.626, 23.551], [7.084, 6.627, 23.559], [4.449, 3.091, 18.318], [3.056, 3.108, 19.796], [4.499, 8.379, 22.453], [3.013, 9.996, 19.749], [3.127, 8.379, 23.923], [8.486, 6.554, 19.728], [0.553, 4.773, 17.75], [4.464, 8.467, 20.353], [7.08, 3.127, 23.555], [0.204, 1.566, 13.109], [8.54, 3.119, 19.782], [2.658, 7.86, 16.489], [0.684, 1.378, 23.983], [7.817, 1.598, 18.303], [3.127, 4.877, 23.921], [9.747, 1.378, 22.456], [8.595, 10.178, 19.754], [5.936, 8.381, 23.983], [5.609, 3.126, 22.165], [2.015, 1.318, 19.418], [9.426, 1.385, 20.421], [4.365, 1.378, 20.364], [5.757, 1.443, 18.808], [3.085, 6.629, 21.967], [7.833, 4.718, 18.496], [5.611, 6.629, 22.169], [4.494, 1.377, 22.455], [0.686, 4.88, 23.981], [6.497, 3.104, 19.812], [8.335, 10.128, 21.972], [7.082, 10.128, 23.555], [9.745, 4.878, 22.456], [8.377, 8.378, 23.929], [5.817, 4.772, 18.736], [0.686, 8.375, 23.982], [2.817, 6.64, 19.596], [8.787, 2.652, 16.643], [2.563, 6.089, 14.888], [10.076, 2.976, 18.314], [4.542, 10.246, 18.288], [9.502, 4.909, 20.349], [8.333, 6.628, 21.973], [0.361, 6.627, 22.161], [5.935, 4.877, 23.98], [10.146, 10.18, 18.382], [1.801, 6.464, 17.777], [4.498, 4.877, 22.451], [5.933, 1.377, 23.982], [3.08, 3.123, 21.968], [3.126, 1.379, 23.931], [4.308, 5.005, 20.19], [8.331, 3.131, 21.971], [1.932, 8.342, 19.977], [5.613, 10.129, 22.163], [7.294, 5.468, 15.576], [9.407, 8.442, 16.894], [10.132, 9.575, 11.773], [5.302, 0.489, 14.972], [1.014, 0.896, 17.39], [2.494, 3.305, 14.886], [8.475, 0.939, 10.137], [9.862, 1.083, 16.109], [3.574, 9.058, 15.139], [7.492, 9.991, 12.318], [3.785, 0.064, 12.911], [6.341, 6.238, 13.948], [6.701, 8.306, 13.522], [2.032, 9.506, 17.508], [3.151, 2.295, 11.766], [9.666, 6.786, 18.036], [10.358, 1.445, 11.041], [6.49, 6.711, 19.45], [0.926, 6.542, 13.857], [4.074, 7.477, 18.007], [6.716, 2.67, 16.191], [6.169, 2.235, 14.283], [8.061, 7.415, 15.611]]}, "structure_after_r2SCAN": {"cell_angstrom": [10.5, 10.5, 29.0], "elements": "O O O Si O O Si Si O O O O O O Si O O Si Si O O O Si O O Si Si Si Si O O O Si Si O O O O O O O O O Si O Si O O O O O O Si Si Si O Si O Si O Si O O Si O Si Si O O O O O O O Hf O O O Hf O O O Hf O O O O Hf Hf Hf O Hf Hf Hf O Hf Hf O Hf O Hf Hf O O O Hf Hf O O O O O Hf O O O Hf O O O Hf Hf O Hf O Hf Hf O O O O O O O O O Hf O O O O O O O Po Po O O Po Lu O O O O O O Po O O O Lu O Po O O Po O", "tags": "00101011101100111000011000001111010101111000110011001100011111110000110021212221121112122211212111211121221221111212221222212111111222112222121211111111111111111111111", "positions_angstrom": [[1.993, 1.491, 8.611], [4.124, 2.274, 7.214], [1.741, 7.948, 12.403], [9.264, 4.665, 5.69], [8.642, 8.946, 9.859], [5.684, 2.677, 5.183], [4.637, 9.815, 9.243], [3.531, 3.743, 10.989], [6.012, 9.118, 9.803], [8.797, 4.752, 7.244], [0.715, 3.936, 13.767], [1.034, 5.654, 9.169], [2.145, 7.383, 7.674], [10.11, 0.345, 8.366], [6.103, 5.041, 10.332], [8.243, 7.678, 12.262], [3.543, 3.55, 9.398], [0.971, 0.713, 7.604], [4.201, 2.12, 5.608], [4.209, 0.537, 5.246], [8.827, 8.846, 5.699], [2.422, 4.904, 11.352], [8.632, 10.344, 8.995], [0.707, 1.694, 6.321], [6.186, 9.282, 5.679], [2.077, 8.446, 6.442], [9.853, 7.606, 6.009], [4.667, 9.713, 6.067], [3.299, 0.736, 11.472], [5.208, 8.004, 12.138], [7.463, 5.14, 11.213], [6.509, 4.47, 8.865], [0.854, 7.152, 8.639], [8.864, 4.385, 11.002], [7.365, 2.613, 7.313], [5.066, 4.184, 11.26], [4.688, 10.034, 7.656], [3.734, 8.556, 9.882], [7.987, 8.978, 17.864], [0.886, 8.222, 9.864], [0.964, 7.757, 15.324], [10.065, 7.369, 7.636], [2.804, 2.816, 5.035], [7.881, 3.848, 8.231], [1.874, 10.444, 11.144], [9.989, 2.9, 13.472], [1.689, 9.894, 7.046], [1.978, 3.761, 7.312], [10.16, 5.359, 11.244], [5.435, 6.463, 10.014], [3.549, 8.567, 5.766], [7.71, 10.076, 7.703], [3.877, 0.118, 14.486], [1.004, 4.737, 10.49], [2.926, 2.761, 8.181], [8.186, 3.61, 5.017], [1.425, 3.113, 5.927], [4.234, 0.617, 10.134], [8.598, 9.104, 11.486], [6.002, 5.726, 16.722], [5.125, 7.932, 10.54], [9.1, 3.18, 12.044], [8.728, 3.051, 14.501], [1.125, 8.941, 11.298], [9.304, 6.249, 5.273], [7.235, 2.443, 5.691], [7.643, 9.903, 6.092], [7.726, 0.898, 5.401], [8.827, 3.678, 9.534], [0.825, 3.181, 10.295], [0.268, 4.088, 5.356], [0.856, 7.983, 5.458], [8.669, 5.076, 23.769], [9.501, 8.544, 20.158], [2.125, 3.323, 23.393], [2.828, 1.212, 15.061], [8.667, 1.576, 23.765], [0.653, 10.324, 22.008], [10.04, 8.573, 22.295], [6.832, 10.423, 19.531], [2.035, 3.698, 16.746], [0.651, 3.325, 22.006], [5.97, 8.74, 18.609], [9.858, 4.723, 16.231], [2.08, 4.859, 19.462], [3.376, 10.331, 21.81], [4.772, 3.424, 14.403], [2.126, 10.324, 23.396], [2.126, 6.822, 23.389], [7.376, 6.824, 23.397], [4.709, 3.283, 18.157], [3.319, 3.285, 19.637], [4.792, 8.576, 22.292], [3.333, 10.232, 19.679], [3.42, 8.576, 23.762], [8.749, 6.737, 19.608], [0.798, 4.925, 17.662], [4.756, 8.633, 20.19], [7.372, 3.323, 23.394], [0.08, 1.487, 13.045], [8.813, 3.291, 19.672], [2.858, 7.987, 16.362], [0.977, 1.575, 23.822], [8.15, 1.702, 18.232], [3.42, 5.073, 23.76], [10.039, 1.574, 22.294], [8.847, 10.402, 19.562], [6.228, 8.578, 23.822], [5.902, 3.323, 22.004], [2.294, 1.492, 19.231], [9.74, 1.557, 20.267], [4.656, 1.568, 20.187], [6.033, 1.621, 18.575], [3.378, 6.826, 21.806], [8.1, 4.85, 18.337], [5.904, 6.826, 22.007], [4.787, 1.573, 22.294], [0.979, 5.077, 23.819], [6.766, 3.239, 19.631], [8.627, 10.324, 21.811], [7.375, 10.324, 23.394], [10.038, 5.074, 22.294], [8.67, 8.574, 23.767], [6.077, 4.922, 18.585], [0.979, 8.571, 23.82], [3.107, 6.841, 19.464], [9.019, 2.821, 16.583], [2.681, 5.838, 14.576], [10.332, 3.144, 18.214], [4.747, 10.426, 18.122], [9.793, 5.097, 20.179], [8.626, 6.824, 21.811], [0.654, 6.823, 22.0], [6.227, 5.074, 23.819], [10.358, 10.318, 18.137], [2.079, 6.58, 17.649], [4.791, 5.074, 22.29], [6.226, 1.573, 23.82], [3.373, 3.32, 21.807], [3.418, 1.576, 23.77], [4.596, 5.194, 20.034], [8.624, 3.328, 21.81], [2.238, 8.576, 19.757], [5.906, 10.325, 22.001], [7.531, 5.617, 15.437], [9.677, 8.572, 16.766], [10.168, 9.547, 11.766], [5.44, 0.5, 14.902], [1.304, 1.066, 17.22], [2.66, 3.483, 14.786], [8.432, 0.977, 10.089], [10.185, 1.395, 15.945], [3.787, 9.064, 14.925], [7.545, 10.024, 12.318], [3.911, 0.146, 12.827], [6.43, 6.293, 13.89], [6.682, 8.344, 13.457], [2.122, 9.59, 17.146], [3.148, 2.347, 11.743], [9.931, 6.95, 17.91], [10.328, 1.443, 10.976], [6.773, 6.896, 19.257], [1.014, 6.46, 13.751], [4.329, 7.658, 17.837], [6.872, 2.56, 16.259], [6.328, 2.245, 14.328], [8.298, 7.523, 15.456]]}, "run_times": ["melt and quench of 2 cells with the learned potential PET-MAD, 64 runs (167 atoms): 2,198 to 5,566 s each on 4 vCPUs (AMD EPYC, Intel Xeon).", "r²SCAN relaxation, 126 runs (167 atoms): 464 to 2,508 s each on 16 vCPUs (AMD EPYC, Intel Xeon).", "HSE06 single point, 4 runs (167 atoms): 649 to 1,400 s each on 16 vCPUs (AMD EPYC, Intel Xeon)."]}